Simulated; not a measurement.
{"formula": "CuZn2InSe4", "space_group": "I-42m", "property": "point defect", "of": {"defect": "Zn on In's site"}, "method": {"name": "r²SCAN supercell at one k-point, searched from several starting structures in PBEsol, corrected for its size, and set against HSE06's band edges", "program": "VASP 6.6.1, with our DFT code for the band edges and the permittivity, and pydefect 0.10.1 for the correction", "known_error": "This sort of defect wasn't checked systematically, but donors' levels deeper than 0.1 eV were 0.4 eV from measured ones on average, and anion vacancies' 0.6 eV, and localised holes were up to 0.8 eV too deep; formation energies were 0.5 eV off for Schottky and Frenkel pairs, nearly all in halides, and a like calculation of neutral oxygen vacancies was 0.8 eV off."}, "notes": ["Charges from +1 to −1 were calculated, in a supercell of 48 atoms whose images lie 10.7 Å apart. There, at one mean-value k-point, away from Γ, VASP relaxed six defect structures with PBEsol, and then, with r²SCAN, the best at each charge that the defect held. A relaxation stops, often at its first step in the second functional, once it is predicted to gain under 4 meV more in the first or 8 meV in the second, and that gain is counted. One that runs out of steps may have up to 50 meV left. The size correction (after Kumagai and Oba) uses a static permittivity of 11.0 to 11.2 by axis.", "Only the nearest neighbours are listed, so longer bonds may be left out.", "The remaining notes are on the crystal's structure and ground state.", "r²SCAN puts Cu's and Ag's filled d levels too high, so such a compound's gap is typically 0.6 to 1.1 eV too narrow, and can close."], "caution": "Some of these results are doubtful; see the notes after them.", "structure": {"cell": {"a": 5.735, "c": 11.497}, "sites": [["Cu", "2a", 0, 0, 0], ["Zn", "4d", 0, 0.5, 0.25], ["In", "2b", 0, 0, 0.5], ["Se", "8i", 0.2356, 0.2356, 0.1284]], "relaxed_in": "r²SCAN", "starting_structure": "a calculated one from the Materials Project"}, "values": {"host_band_gap_eV": 1.43, "stable_charges": [0, -1], "further_charges_may_be_stable": true, "transition_levels": [{"charges": "0/-1", "above_valence_band_eV": 0.23, "below_conduction_band_eV": 1.2}], "formation_energy_with_fermi_level_at_valence_band_top_eV": {"0": 0.68, "-1": 0.92}, "formation_energy_with_fermi_level_in_mid_gap_eV": 0.2, "growth_for_these_energies": {"favours_the_defect": "most", "chemical_potentials_from_elements_at_0_K_eV": {"Zn": -1.29, "In": -1.37}, "in_equilibrium_with": ["the phases into which the crystal would decompose, in its place", "solid ZnSe from the Materials Project", "solid Cu₂InSe₃ from OQMD"]}, "opposite_growth": {"chemical_potentials_from_elements_at_0_K_eV": {"Zn": -0.83, "In": -0.49}, "in_equilibrium_with": ["the phases into which the crystal would decompose, in its place", "elemental Cu", "solid ZnIn₂Se₄ from the Materials Project"], "adds_to_formation_energy_eV": 0.42}, "unpaired_electrons": {"0": 1, "-1": 0}}, "ground_state": {"method": "r²SCAN", "program": "our DFT code", "energy_above_hull_meV_per_atom": 5, "magnetic_order": "none"}, "notes_on_the_results": {"notes": ["Aligned by the mean electrostatic potential, HSE06's valence-band top lies 0.54 eV below r²SCAN's, and its conduction-band bottom 0.18 eV above r²SCAN's, whose gap is 0.71 eV with the supercell's settings. Unless it is said below, a deep level stays put while those edges move, so its depth changes by that edge's shift.", "At the level (0/−1) the hole is localised on and around one Cu (one with 4 Se neighbours), though it is at the point of spreading. Its energy is taken from the orbital that it empties, in the distorted cell with that orbital filled, since r²SCAN would spread it out, and moves with the valence-band top from r²SCAN to HSE06. In our tests holes that spread this far over their neighbours came out 0.2 to 0.3 eV too deep in a cell of the usual size. So this acceptor may really be shallow. It isn't known whether the defect can turn positive, since no starting structure put a second hole into the first one's distortion.", "At a charge of −1, it has 4 Se at 2.47 Å, where In had 4 Se at 2.60 Å. At a charge of 0 the defect has the localised hole. 28% of its orbital is on one Cu, with 24% on another Cu and 13% in all on two Se, up to 7.0 Å away. The first Cu's 4 bonds to Se, of 2.41 to 2.43 Å, lengthen by 0.01 Å. Farther out, one Zn at 4.01 Å moves most, by 0.06 Å.", "These energies put the crystal 5 meV per atom above its competing phases of other formulas, which is within the functional's error, so it is taken as level with them, which narrows the chemical potentials' range or fixes them.", "The following capture's numbers are only for information, and aren't settled, since the carrier is loosely trapped, and in GaN such a one's emission came out 0.8 eV too low. At a charge of 0 the defect can capture an electron from the conduction-band bottom, which frees 1.20 eV. The atoms then move, by 1.0 amu^½ Å in mass-weighted distance, and give 0.08 eV to phonons, so the emission peaks at 1.12 eV. Of that relaxation, 0.05 eV is the correction for the cell's size, mostly for the ions' polarisation beyond it. The motion and its forces are only those within the cell. They relax too little within the cell for the phonons' energy to be told from noise, but by a classical estimate the band is 0.15 eV wide at half its height at 300 K. As it came, that energy is 20 meV, for a Huang–Rhys factor of 4.1, which is only for information. The two states' parabolas cross 3.8 eV up, which is the classical barrier to capture without light. Any error in HSE06's gap passes into these energies.", "With the Fermi level less than 0.52 eV below the conduction-band bottom its energy is below zero, so it would form until it had pushed the Fermi level back."]}, "run_times": {"this_property": ["Our DFT code, r²SCAN single point (8 atoms, 75 k-points): 10 s on 4 vCPUs (AMD EPYC).", "Our DFT code, HSE06 single point (8 atoms, 75 k-points): 33 s on 16 vCPUs (AMD EPYC).", "Our DFT code, r²SCAN single point with band energies (8 atoms, 5×5×5 k-mesh, bands at 4 k-points): 12 s on 4 vCPUs (AMD EPYC).", "Our DFT code, r²SCAN DFPT Γ-point phonons, permittivity and Born charges with their ground state (8 atoms, 200 k-points, further k-points of its own for the field's response): 70 s on 16 vCPUs (AMD EPYC).", "pydefect, finite-size charge corrections, 8 runs: 2 s each on 4 vCPUs, summing to 16 s.", "Its runs, timed or not, include those on the perfect crystal, and any on an element, but not those behind its hull of competing phases."]}}